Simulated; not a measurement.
{"formula": "La2ZnSnO6", "space_group": "R-3", "property": "large polarons", "method": {"name": "r²SCAN, by Fröhlich's model and Feynman's solution of it, from the band masses, the Born charges and the vibrations at Γ", "program": "dft", "known_error": "In our tests on six simple semiconductors and halides, the electrons' coupling lay within 20% of the value that follows from measurements in five (listed by Devreese, arXiv:cond-mat/0004497) and was half of it in CuCl (whose measured phonon we took from memory), and holes, edges of d or f bands and compounds of Pb, Bi or Po weren't tested."}, "notes": ["Spin–orbit coupling is left out. Where an edge is made of the levels of Sn, other than s levels, it can change that carrier's mass severalfold, and the other values change with the mass.", "Masses are in electron masses, at the polar phonons' energy from each band edge, and α is the Fröhlich coupling. The model leaves out short-range forces, which can trap a carrier whatever its α.", "The remaining notes are on the crystal's structure and ground state.", "The gap in r²SCAN is typically 20 to 30% too narrow, by our tests."], "caution": "Some of these results are doubtful; see the notes after them.", "structure": {"cell": {"a": 5.743, "c": 13.698}, "sites": [["La", "6c", 0, 0, 0.2499], ["Zn", "3a", 0, 0, 0], ["Sn", "3b", 0, 0, 0.5], ["O", "18f", 0.0057, 0.4165, 0.2503]], "relaxed_in": "r²SCAN", "starting_structure": "a calculated one from the Alexandria database"}, "values": {"electron_frohlich_coupling": null, "electron_polaron_binding_meV": null, "electron_polaron_mass_m_e": null, "hole_frohlich_coupling": null, "hole_polaron_binding_meV": null, "hole_polaron_mass_m_e": null, "mean_longitudinal_polar_phonon_meV": null}, "ground_state": {"method": "r²SCAN", "program": "dft", "energy_above_hull_meV_per_atom": 38, "magnetic_order": "none"}, "notes_on_the_results": {"notes": ["A vibration at Γ is imaginary, at 30i cm⁻¹, so the crystal would distort. That vibration's kinetic energy is 72% O and 28% La.", "ε∞ is 4.57. What follows is for the undistorted crystal, and leaves out any vibration that stays imaginary with the long wave's own field. By the others, 1/ε∞ − 1/ε₀, as a mean over directions, is 0.200. The longitudinal polar modes that screen most lie between 19 and 81 meV. One mean stands for them only roughly. Of all this, only ε∞ counts as a value.", "Electrons, at Γ: the conductivity mass is 0.55, and α uses ⟨√m⟩² = 0.56. Summed over the polar modes, α is 2.52, and with a mean phonon of 51 meV the length √(ħ/2mω) is 11.6 Å. The polaron is bound by 133 meV, and its mass is 0.92. None of these numbers for the electrons counts as a value, since the crystal would distort.", "Holes, at Γ: the conductivity mass is 1.3, and α uses ⟨√m⟩² = 1.8, over 2 bands. Summed over the polar modes, α is 4.57, and with a mean phonon of 51 meV the length √(ħ/2mω) is 6.5 Å. The polaron is bound by 247 meV, and its mass is 4.9. The bands' mixing, which is left out, would make the polaron heavier. By direction and band, the masses run from about 0.58 to 14 or more, so one mass stands for them only roughly. At 0.78 Å⁻¹ from this edge the band is still within 0.02 eV of it, where even the heaviest fitted mass would put it 0.16 eV away. So the band is flatter along that way than the model takes it to be, or has another valley there, and these carriers' values are rough. None of these numbers for the holes counts as a value, since the crystal would distort."]}, "run_times": {"this_property": ["r²SCAN DFPT Γ-point phonons, permittivity and Born charges with their ground state (10 atoms, 4×4×4 k-mesh, further k-points of its own for the field's response): 24 s on 16 vCPUs (Intel Xeon).", "r²SCAN DFPT Γ-point phonons with their ground state (10 atoms, 7×7×7 k-mesh): 44 s on 16 vCPUs (Intel Xeon).", "r²SCAN single point with band energies (10 atoms, 4×4×4 k-mesh, bands at 77 k-points): 16 s on 4 vCPUs (Intel Xeon).", "Together these used 19 vCPU-minutes."]}}